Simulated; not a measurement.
{"series": "Films of NbAu2 (space group P6/mmm) with diffuse faces", "what_changes": "the face and the current's direction", "about": "These values are gathered from the members' own records, and the series may have further members that aren't given here. A pair of members is compared in the methods that have both. The methods disagree on it if two put it in opposite orders, each by more than any stated margin, and it's otherwise too close to tell if one is within that margin. Signs are counted likewise. A percentage is null where the mean size is within the margin. Agreement between methods doesn't show that they're right.", "quantities": [{"quantity": "the resistivity at 10 nm and 295 K, in µΩ cm", "methods_and_checks": ["Plane-wave PAW DFT, on perfect crystals, each at its functional's own 0 K lattice. Each film or square line is a flawless single crystal at 295 K, with the bulk's bands, and with walls that are assumed to scatter every electron diffusely. Grain boundaries, liners, surface states and confinement are left out, so the narrowest widths only show that model's limit. It's solved in the relaxation-time approximation, in which each state takes the transport time of the nearest patch of the Fermi surface in the bulk's full Boltzmann solution for scattering by phonons. A mean is over 192 evenly spread orientations, as for long grains in series. This model passed its lab check on elemental metals' films. With diffuse faces the main method differed from 16 measured rises in resistivity of thin single-crystal films, of 6 elemental metals and nearly all from one laboratory, by 39% on average (12 too low), where our limit for passing is 50%, and gave about half of the one magnet's. It differed from 12 less certain values by a factor of 1.5 on average. An earlier study of this model missed a stricter limit on more films. Lines are unchecked. No compound has a firm check. The indices count a conventional cell whose a, b and c are 4.66, 4.66 and 2.74 Å. In PBEsol and r²SCAN with spin–orbit coupling the program warned that its phonons hadn't converged with their meshes. Its lattice has imaginary harmonic phonons at 295 K in r²SCAN, of up to 3.9i meV. Whether the real crystal keeps this structure wasn't calculated."], "members": [{"member": "(0001), with the current along [11-20]", "PBEsol": 36.7, "RPBE": 46.2, "r²SCAN with spin–orbit coupling": 41.1}, {"member": "(0001), with the current at right angles to [11-20]", "PBEsol": 36.7, "RPBE": 46.2, "r²SCAN with spin–orbit coupling": 41.1}, {"member": "(10-10), with the current along [0001]", "PBEsol": 11.2, "RPBE": 19.1, "r²SCAN with spin–orbit coupling": 25.7}, {"member": "(10-10), with the current at right angles to [0001]", "PBEsol": 36.5, "RPBE": 45.5, "r²SCAN with spin–orbit coupling": 41.4}, {"member": "(11-20), with the current along [0001]", "PBEsol": 11.2, "RPBE": 19.2, "r²SCAN with spin–orbit coupling": 26.0}, {"member": "(11-20), with the current at right angles to [0001]", "PBEsol": 39.0, "RPBE": 48.0, "r²SCAN with spin–orbit coupling": 45.8}, {"member": "(10-11), with the current along [-12-10]", "PBEsol": 37.8, "RPBE": 46.5, "r²SCAN with spin–orbit coupling": 43.0}, {"member": "(10-11), with the current at right angles to [-12-10]", "PBEsol": 33.5, "RPBE": 40.9, "r²SCAN with spin–orbit coupling": 40.6}], "agreement": {"margin": 0.3, "all methods": {"on_each_member's_sign": {"agree": 8, "disagree": 0}, "on_each_pair's_order": {"agree": 22, "disagree": 0, "too_close_to_tell": 6}}, "RPBE against PBEsol": {"on_each_member's_sign": {"agree": 8, "disagree": 0}, "on_each_pair's_order": {"agree": 22, "disagree": 0, "too_close_to_tell": 6}, "mean_difference": 8.62, "mean_absolute_difference_as_percent_of_the_mean_size": 28.4, "mean_absolute_difference_in_changes_between_members_as_percent_of_their_mean_size": 7.7}, "r²SCAN with spin–orbit coupling against PBEsol": {"on_each_member's_sign": {"agree": 8, "disagree": 0}, "on_each_pair's_order": {"agree": 24, "disagree": 0, "too_close_to_tell": 4}, "mean_difference": 7.76, "mean_absolute_difference_as_percent_of_the_mean_size": 25.6, "mean_absolute_difference_in_changes_between_members_as_percent_of_their_mean_size": 39.0}}}]}